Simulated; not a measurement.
{"formula": "YbFe4Ge2", "space_group": "P4_2/mnm", "property": "optical response and colour of a metal", "method": {"name": "r²SCAN", "program": "dft", "known_error": "In our tests on 21 metals, its reflectance near 633 nm missed the measured one by 4 percentage points in the median, but by 19 to 28 in copper, TiN and AuAl₂, and in an earlier test by 38 in VN."}, "notes": ["The spectrum is that of independent particles, without local fields or spin–orbit coupling. The free electrons' damping isn't calculated, but taken as 0.1 eV. The transitions between bands are smeared by 0.1 eV, and their lifetimes, which would smooth peaks and dips, are left out.", "A reflectance is a flat surface's at normal incidence, and the colour is that of its mirror reflection in daylight. They and ε are means over polarisations. The film is free-standing and has that mean ε, and the sunlight is AM1.5G. The sphere is far smaller than the wavelength, and a value for a range is a mean over photon energy.", "These are the figures of the magnetic order that is given, and can change much with that order. The plasma energy and colour can be far off if the moments are false. Correlation, which makes the electrons of a narrow f band heavier, is left out, so the real plasma energies are probably lower. r²SCAN misplaces the f levels of Yb, so the transitions from or to them are unreliable.", "The lowest plasmon is taken as the first energy at which ε₁ rises through zero with an ε₂ under 2, or under 5 if that zero is sharp. The strongest peak of energy loss can lie far higher. Over 8 eV ε₁ often grazes zero, so the plasmon can be many eV wide, and another zero could have counted. Its energy hasn't been tested against measurement.", "The remaining notes are on the crystal's structure and ground state.", "A real form can lie above another if it is made at high pressure or temperature. DFT can also misrank two forms, as r²SCAN puts rutile above anatase, and hcp Co above bcc.", "r²SCAN binds trivalent Yb too weakly, by about 0.6 eV for each Yb atom beyond its usual error, and divalent YbCl₂ by 0.4, in our tests against measurement. It also puts Yb's filled 4f levels too high, which narrows the gap of a compound of divalent Yb or closes it. r²SCAN puts the magnetic metals Cr, Fe and Co too low in energy beside many of their compounds, so one that has been made can seem unstable, most of all where that element is among its competing phases.", "r²SCAN can give a metal moments that are too large, or that the real one lacks, and can choose the wrong order."], "caution": "The crystal's structure or ground state is in some doubt; see the notes after the results.", "structure": {"cell": {"a": 7.865, "c": 3.43}, "sites": [["Yb", "2a", 0, 0, 0], ["Fe", "8i", 0.1533, 0.5719, 0], ["Ge", "4f", 0.2841, 0.2841, 0]], "relaxed_in": "r²SCAN", "starting_structure": "a measured one from the Crystallography Open Database"}, "values": {"unscreened_plasma_energy_of_free_electrons_eV": 3.55, "least_unscreened_plasma_energy_over_polarisations_eV": 3.23, "polarisation_of_plasmon_and_onset": "along c", "lowest_plasmon_eV": 16.87, "interband_onset_eV": null, "reflectance_percent": {"450 nm": 45, "550 nm": 49, "633 nm": 53, "650 nm": 54}, "permittivity_at_633_nm": {"ε1": -2.9, "ε2": 15}, "interband_ε2": {"0.5 eV": 85, "0.75 eV": 53, "1 eV": 34, "1.25 eV": 26, "1.5 eV": 20, "2 eV": 15, "3 eV": 12, "5 eV": 7.2}, "plasmonic_quality_−ε1/ε2_at_633_nm": 0.19, "colour_CIELAB": {"L*": 76, "a*": 2, "b*": 5, "C*": 6}, "sunlight_absorbed_by_an_opaque_piece_percent": 41, "daylight_through_a_10_nm_film_percent": 32, "width_of_hyperbolic_range_eV": 0.0, "absorption_of_a_small_sphere_in_water_um2_per_um3": {"400 to 700 nm": 19, "700 to 1350 nm": 5.9}, "mean_interband_ε2_from_800_to_2500_nm": 40}, "ground_state": {"method": "r²SCAN", "program": "dft", "energy_above_hull_meV_per_atom": 75, "magnetic_order": "ferromagnetic"}, "notes_on_the_results": {"notes": ["The DFT code found the electrons' ground state again for the spectrum, with its own PAW datasets, at the structure that an earlier build had relaxed. The spectrum's ε₁ includes, at each photon energy, the part from the empty bands above those that are summed, and from the atoms' cores where their datasets allow that.", "The free electrons' plasma energy is 3.55 eV (3.2 across c and 4.1 along c). The plasmon is given for light polarised along c, where the crystal conducts best. That polarisation's ε₁ first rises through zero at 2.57 eV, but with an ε₂ of 10 that is too damped to count as a plasmon. The lowest zero that is sharp, or has little loss, is the plasmon at 16.87 eV.", "For light polarised along c, the ε₂ of the transitions between bands is already over 1 at 0.3 eV, the lowest energy that is looked at, so no onset is given. A clear window, in which it stays under 1 just above the plasmon, is looked for only where the plasmon lies under 5 eV.", "The absorption of a small sphere of it in water has no strong, clear peak between 0.5 and 5 eV, but rises to 57 μm² per μm³ by 5 eV. The sphere's plasmon needs ε₁ near −3.5 and a small ε₂.", "From 4.30 eV to 6.84 eV, ε₁ is negative for one polarisation and positive for another, and that is the widest of several such stretches. But to count as hyperbolic it has to be larger in size than ε₂ in both, and no such range is 0.05 eV wide. Within that stretch it comes nearest at 5.68 eV, where ε is 1.0 + 6.8i across c and −1.1 + 6.9i along c.", "The remaining notes are on the crystal's structure and ground state.", "The crystal's relaxation moved far from the starting structure.", "Its cell's c ends 12% shorter than in the measured structure from which it began, which is beyond the usual error.", "Another structure of this formula, one built by analogy with a form of ErFe₄Ge₂, in space group Pnnm, lies 24 meV per atom below the crystal.", "Spin–orbit coupling takes the ground state's density of states at the Fermi level from 0.70 to 0.97 per eV per atom. So large a change may come from a sharp peak, and is then unreliable. The coupling's change in the states at the Fermi level is only rough, above all near a band's edge, since its tetrahedra aren't corrected for the bands' curvature."]}, "run_times": {"this_property": ["r²SCAN single point with independent-particle optics (14 atoms, 448 k-points, 115 empty bands, k·p interpolation between 112 of the k-points, spin-polarised): 4.5 min on 16 vCPUs (Intel Xeon)."]}}